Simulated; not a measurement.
{"formula": "LaMoO4F", "space_group": "C2/m", "property": "band gap", "method": {"name": "HSE06, without phonons or spin–orbit coupling, but for the values that name the coupling", "program": "dft"}, "notes": ["Coordinates of k are in the reciprocal axes of the conventional cell."], "values": {"band_gap_eV": 5.32, "gap_type": "indirect", "valence_top_at": "Γ", "conduction_bottom_at": "zone-boundary point k = (0, 0, 0.5)", "least_direct_gap_eV": 5.41, "least_direct_gap_at": "zone-boundary point k = (0, 0, 0.5)", "band_gap_with_spin_orbit_eV": 5.32}, "structure": {"cell": {"a": 9.975, "b": 7.667, "c": 7.151, "beta": 107.74}, "sites": [["La", "4i", 0.2054, 0, 0.1101], ["Mo", "4i", 0.3501, 0, 0.7249], ["O", "4i", 0.2674, 0, 0.4719], ["O", "4i", 0.4671, 0, 0.2251], ["O", "8j", 0.2033, 0.3195, 0.157], ["F", "4i", 0.013, 0, 0.8248]], "relaxed_in": "r²SCAN", "starting_structure": "a calculated one from the Alexandria database"}, "ground_state": {"method": "r²SCAN", "program": "dft", "energy_above_hull_meV_per_atom": 29, "band_gap_eV": 4.24, "magnetic_order": "none"}, "notes_on_the_results": {"notes": ["Spin–orbit coupling doesn't change the gap in r²SCAN on this structure, and so is taken not to change HSE06's.", "The remaining notes are on the crystal's structure and ground state.", "Another structure of this formula, one built by analogy with a form of SmMoO₄F, in space group P2_1/c, lies 19 meV per atom below the crystal."], "on_the_method": {"known_error": "In our tests on 35 oxides of early transition metals to which it gave over 4 eV, HSE06's gap was always wider than the measured one, mostly an edge of absorption, by 1.0 eV on average."}}, "run_times": {"this_property": ["HSE06 single point with band energies (14 atoms, 3×3×3 k-mesh, bands at 6 k-points): 23 s on 16 vCPUs (AMD EPYC).", "r²SCAN+SOC single point with band energies (14 atoms, 45 k-points, with a search for the band edges over many further k-points): 17 s on 16 vCPUs (AMD EPYC).", "Together these used 11 vCPU-minutes.", "Of these, the runs added for a study of the band edges with spin–orbit coupling (methods run: r²SCAN+SOC) used 4.5 vCPU-minutes.", "A calculation may also rest on runs that weren't added for it."]}}